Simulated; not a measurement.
{"material": "amorphous Ta₆₂Hf₂₀Ba₁₈ oxide", "family": "amorphous high-κ oxides", "design": {"base": "Ta", "second": "Ba", "second_percent": 18, "third": "Hf", "third_percent": 20, "fourth": null, "fourth_percent": 0, "nitrogen": 0}, "nominal_atomic_percent": {"Ba": 5.75, "Hf": 6.39, "O": 68.05, "Ta": 19.81}, "method": "One cell of this glass, which learned potentials quenched from the melt and DFT then relaxed. One cell's values scatter about the glass's. Springs kept the hot anions from pairing. So fast a quench leaves more disorder than a real glass has, and the composition may really crystallise or unmix. VASP then calculated the cells in r²SCAN+rVV10 at one k-point, without spin. A cell counts as relaxed if no force is over 0.15 eV/Å. A learned potential proposes how the ions follow a strain or a field, and directions in which it slides are pinned. That can leave one cell's modulus a fifth too high. The moduli are Voigt's averages, an upper bound. Neighbours are counted within 1.32 times the cation's usual distance to its three nearest anions, and their means are over the cations. The mean bond length averages each kind of bond's median. The formation energy is from the elements' crystals and molecules, whose runs had their own cutoff and k-meshes, with no correction. The electrons' responses are plain r²SCAN's. The spectrum is of independent electrons on a finer mesh, with the empty bands raised by HSE06's shift. Tauc's line is fitted where α is 30,000 to 200,000 per cm, and no gap is given where it ends well below the cells' lowest transitions. The index is at 633 nm, from ε∞ in a finite field, with that spectrum's dispersion.", "check_against_measurements": {"summary": "Against measurements on dense films and bulk glasses of oxides and oxynitrides, this method's mean error, and its root-mean-square error in a change, were: density 1% low and 5% (45 cases); Young's modulus 18% low and 21% (29 cases); index 1% high and 3% (34 cases); dielectric constant κ 3% low and 37% (76 cases); Tauc gap 13% low and 23% (31 cases, and 1 with no value). Over amorphous materials of all sorts, they were 1% high and 2% for 50 bond lengths, and 1% high and 13% for 53 coordination numbers. No formation energy or thermal conductivity was compared.", "properties": {"density": {"bar": "met", "least_change_taken_as_resolved": "12%"}, "Young's modulus": {"bar": "missed, with an error in a change of 21% (23% among films), against a bar of 11% and 64% for predicting no change", "least_change_taken_as_resolved": "26%"}, "refractive index": {"bar": "missed, with an error in a change of 4.1% among films, against a bar of 3.5% and 19% for predicting no change", "least_change_taken_as_resolved": "7%"}, "dielectric constant κ": {"bar": "missed, with an error in a change of 37% (45% among films), against a bar of 15% and 90% for predicting no change", "least_change_taken_as_resolved": "57%"}, "Tauc gap": {"bar": "missed, with an error in a change of 23%, against a bar of 9% and 39% for predicting no change", "least_change_taken_as_resolved": "26%"}, "mean bond length": {"bar": "missed, with an error in a change of 2.7% among films, against a bar of 2% and 22% for predicting no change", "least_change_taken_as_resolved": "4%"}, "mean coordination number": {"bar": "missed, with an error in a change of 13% (15% among films), against a bar of 10% and 69% for predicting no change", "least_change_taken_as_resolved": "17%"}}}, "atoms_in_the_cell": {"Ba": 6, "Hf": 6, "O": 68, "Ta": 20}, "density_g_per_cm3": 7.539, "youngs_modulus_gpa": 91.528, "mean_coordination": 6.344, "mean_bond_length_angstrom": 2.211, "formation_energy_ev_per_atom": -3.251, "static_dielectric_constant": 18.684, "refractive_index": 2.041, "tauc_gap_ev": 4.865, "bulk_modulus_gpa": 68.59, "shear_modulus_gpa": 35.821, "electronic_dielectric_constant": 4.014, "hse06_gap_between_levels_at_gamma_ev": 4.519, "failures": [], "structure_from_the_learned_potential": {"cubic_cell_side_angstrom": 11.415, "positions_angstrom": {"Ba": [[10.1, 8.77, 9.284], [0.315, 4.023, 4.502], [2.219, 10.869, 8.307], [4.481, 10.707, 0.89], [6.173, 1.459, 8.753], [7.194, 5.965, 3.601]], "Hf": [[3.359, 3.0, 10.666], [8.792, 4.719, 9.265], [2.458, 3.099, 7.479], [5.328, 3.157, 5.285], [0.989, 5.018, 9.671], [4.934, 5.077, 8.469]], "O": [[7.235, 9.916, 5.108], [8.873, 8.573, 6.824], [11.295, 0.718, 8.506], [0.142, 8.166, 0.469], [10.153, 10.508, 0.021], [9.213, 0.876, 1.863], [10.496, 8.694, 4.835], [6.967, 2.454, 6.378], [9.356, 2.153, 3.885], [10.196, 2.039, 10.996], [8.55, 0.318, 9.477], [9.152, 3.654, 1.668], [5.515, 9.618, 3.33], [8.736, 2.862, 8.674], [0.79, 6.951, 9.364], [7.573, 4.814, 10.746], [6.664, 7.417, 5.788], [0.036, 2.128, 1.941], [9.278, 6.306, 8.157], [6.441, 3.675, 1.508], [5.734, 8.665, 11.056], [1.872, 10.13, 5.108], [5.263, 3.543, 10.071], [6.744, 0.733, 2.858], [6.327, 6.508, 1.195], [1.066, 1.27, 3.92], [0.98, 9.674, 10.116], [8.605, 7.682, 11.114], [2.335, 3.307, 2.537], [3.54, 1.755, 0.776], [4.058, 6.215, 7.07], [4.942, 5.017, 4.699], [10.671, 11.32, 5.204], [4.921, 10.647, 9.472], [1.586, 6.955, 5.439], [2.488, 4.355, 5.787], [2.216, 1.383, 6.398], [0.31, 4.884, 1.85], [10.492, 4.663, 10.493], [7.019, 3.198, 3.96], [3.956, 4.567, 0.723], [4.156, 7.813, 4.843], [2.985, 0.156, 2.872], [4.091, 1.894, 4.559], [2.727, 5.904, 3.229], [7.382, 1.594, 0.332], [6.918, 8.085, 8.706], [7.804, 8.337, 2.587], [0.05, 10.589, 2.478], [2.037, 6.172, 0.082], [0.713, 3.907, 8.056], [3.073, 1.877, 9.06], [4.59, 3.372, 7.212], [3.338, 8.3, 9.54], [6.928, 5.316, 7.937], [8.827, 11.303, 6.953], [8.928, 4.757, 5.311], [9.977, 2.356, 6.445], [2.409, 9.146, 0.758], [1.433, 0.349, 0.484], [0.498, 9.035, 7.284], [2.96, 4.548, 9.136], [9.026, 10.623, 3.661], [1.428, 3.588, 11.255], [5.01, 9.069, 7.269], [7.319, 10.219, 1.007], [5.212, 6.161, 10.102], [4.325, 10.785, 5.462]], "Ta": [[5.34, 9.139, 5.392], [7.238, 10.273, 2.953], [10.604, 0.569, 3.428], [9.174, 10.016, 5.576], [1.807, 7.943, 10.742], [2.305, 5.021, 1.695], [8.518, 2.995, 5.404], [0.796, 8.669, 5.567], [0.506, 10.025, 0.676], [10.776, 3.558, 0.779], [9.032, 0.648, 11.322], [3.376, 6.038, 5.314], [7.266, 8.185, 0.724], [9.674, 1.238, 8.034], [7.677, 7.11, 7.355], [7.652, 2.322, 2.169], [5.118, 8.848, 9.235], [2.83, 0.441, 4.827], [5.866, 4.971, 0.125], [1.977, 1.477, 1.935]]}}, "structure_relaxed_by_dft": {"cubic_cell_side_angstrom": 11.329, "positions_angstrom": {"Ba": [[9.949, 8.742, 9.137], [0.228, 4.403, 4.617], [2.198, 10.782, 8.318], [4.479, 10.631, 0.822], [6.049, 1.43, 8.699], [7.223, 5.903, 3.491]], "Hf": [[3.302, 3.021, 10.582], [8.612, 4.647, 9.226], [2.443, 3.053, 7.373], [5.343, 3.133, 5.221], [0.897, 4.965, 9.531], [4.856, 5.053, 8.368]], "O": [[7.238, 9.836, 5.084], [8.899, 8.352, 6.653], [11.239, 0.766, 8.638], [0.149, 8.041, 0.58], [10.077, 10.385, 0.11], [9.033, 1.015, 1.956], [10.47, 8.632, 4.652], [6.933, 2.328, 6.296], [9.7, 2.378, 4.072], [9.964, 1.9, 10.956], [8.385, 0.173, 9.52], [8.973, 3.609, 1.619], [5.531, 9.529, 3.281], [8.492, 2.754, 8.784], [0.71, 6.899, 9.219], [7.459, 4.908, 10.738], [6.619, 7.315, 5.651], [0.058, 2.035, 1.88], [9.256, 6.176, 8.115], [6.236, 3.806, 1.534], [5.868, 8.703, 10.91], [1.99, 9.991, 4.988], [5.205, 3.634, 9.994], [6.558, 0.763, 2.808], [6.244, 6.611, 1.184], [1.167, 1.262, 3.888], [0.883, 9.537, 10.056], [8.634, 7.577, 11.04], [2.318, 3.275, 2.453], [3.571, 1.76, 0.741], [4.003, 6.193, 6.978], [4.959, 4.995, 4.598], [10.74, 11.202, 5.219], [4.871, 10.481, 9.319], [1.537, 6.853, 5.434], [2.514, 4.277, 5.68], [2.261, 1.307, 6.361], [0.195, 4.786, 1.842], [10.353, 4.539, 10.385], [7.094, 3.161, 3.922], [3.846, 4.633, 0.663], [4.1, 7.752, 4.72], [3.043, 0.116, 2.826], [4.133, 1.883, 4.468], [2.586, 5.872, 3.203], [7.139, 1.59, 0.289], [6.931, 7.946, 8.516], [7.873, 8.387, 2.571], [0.049, 10.561, 2.49], [1.882, 6.052, 11.324], [0.681, 3.868, 7.882], [3.103, 1.868, 8.98], [4.581, 3.355, 7.128], [3.288, 8.218, 9.461], [6.865, 5.194, 7.879], [8.938, 11.052, 7.07], [8.75, 4.828, 5.505], [9.816, 2.321, 6.637], [2.424, 9.03, 0.734], [1.524, 0.262, 0.447], [0.431, 9.056, 7.154], [2.891, 4.524, 9.019], [8.95, 10.785, 3.776], [1.343, 3.507, 11.125], [4.958, 8.869, 7.176], [7.44, 10.271, 0.977], [5.129, 6.291, 9.94], [4.416, 10.712, 5.452]], "Ta": [[5.354, 9.012, 5.324], [7.223, 10.289, 2.99], [10.594, 0.693, 3.488], [9.214, 9.926, 5.56], [1.742, 7.853, 10.613], [2.149, 4.978, 1.661], [8.51, 3.005, 5.443], [0.826, 8.615, 5.465], [0.53, 9.886, 0.763], [10.612, 3.413, 0.719], [8.801, 0.448, 0.056], [3.375, 5.988, 5.204], [7.325, 8.194, 0.715], [9.576, 1.181, 8.191], [7.697, 6.923, 7.187], [7.404, 2.379, 2.02], [5.106, 8.662, 9.122], [2.911, 0.406, 4.783], [5.715, 5.096, 0.101], [1.998, 1.425, 1.902]]}}, "run_times": ["melt and quench on the learned potential PET-MAD-S 1.6 (with VASP's single points, to correct its pressure), 6 runs (100 to 103 atoms): 8,567 to 13,854 s each on 4 vCPUs (AMD EPYC).", "r²SCAN+rVV10 relaxation in VASP, 6 runs (100 to 103 atoms): 1,043 to 2,296 s each on 16 vCPUs (AMD EPYC, Intel Xeon).", "r²SCAN response to a field in VASP, 4 runs (100 to 103 atoms): 2,799 to 5,391 s each on 16 vCPUs (AMD EPYC).", "r²SCAN+rVV10 force constants in VASP, 4 runs (100 to 103 atoms): 835 to 1,564 s each on 16 vCPUs (AMD EPYC).", "r²SCAN+rVV10 elastic constants in VASP, 4 runs (100 to 103 atoms): 1,218 to 2,255 s each on 16 vCPUs (AMD EPYC).", "HSE06 levels in VASP, 4 runs (100 to 103 atoms): 410 to 593 s each on 16 vCPUs (AMD EPYC, Intel Xeon).", "r²SCAN optical spectrum in VASP, 4 runs (100 to 103 atoms): 755 to 1,106 s each on 16 vCPUs (AMD EPYC).", "r²SCAN response to a field in VASP (again, by damped steps, as the Born charges had missed their sum rule) (103 atoms): 8,530 s on 16 vCPUs (AMD EPYC).", "r²SCAN+rVV10 elastic constants in VASP, with no result, 2 runs: 1,332 to 1,913 s each on 16 vCPUs (AMD EPYC, Intel Xeon)."]}